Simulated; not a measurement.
{"formula": "IrTaO4", "space_group": "I4_1md", "property": "Pockels effect", "method": {"name": "r²SCAN perturbation theory for χ⁽²⁾, the Raman tensors, the Born charges and the vibrations at Γ, in a clamped cell at 0 K and at low optical frequency", "program": "The DFT code, with our own scripts for combining those by Veithen, Gonze and Ghosez's formula", "known_error": "In our tests on three crystals whose gaps in r²SCAN are under 1.5 eV, CdSe's r was 0.9 times the measured one, GaAs's 1.4 times, and CuCl's had the wrong sign."}, "notes": ["r is in Voigt's notation, with x, y and z along a, b and c. Symmetry gives the entries that aren't listed, and all change sign in the inverted crystal.", "Each largest value is over all polarisations of the light and directions of the field. The field's sense, which isn't given, is the one that makes r positive, and its parts' signs follow that.", "A field E changes the refractive index n by −n³rE/2.", "The values leave out spin–orbit coupling.", "The remaining notes are on the crystal's structure and ground state.", "In our tests on compounds of Rh, Ir, Pd, Pt or Au with oxygen or a halogen, the gap in r²SCAN was typically 30 to 50% narrower than HSE06's, which may itself be too wide.", "With spin–orbit coupling a gap in r²SCAN is usually too narrow, so it needn't be nearer the real one than the gap without."], "values": {"largest_r_pm_per_V": 2.76, "largest_n3r_pm_per_V": 60.8, "largest_n3r_over_the_permittivity_along_the_field_pm_per_V": 3.25, "of_the_largest_r": {"light_polarised": "along c", "field": "along c", "electrons_part_pm_per_V": -0.92, "ions_part_pm_per_V": 3.67, "clamped_permittivity_along_the_field": 18.7, "vibrations_that_give_most": [{"frequency_cm-1": 188, "part_pm_per_V": 2.45, "kinetic_energy": "53% on Ta and 41% on Ir"}, {"frequency_cm-1": 449, "part_pm_per_V": 1.1, "kinetic_energy": "93% on O"}]}, "r_pm_per_V": {"r33": -2.76, "r51": -2.33, "r13": 1.98}, "electrons_parts_pm_per_V": {"r33": 0.92, "r51": 2.24, "r13": 2.27}, "ions_parts_pm_per_V": {"r33": -3.67, "r51": -4.58, "r13": -0.29}, "refractive_indices_for_light_polarised": {"across c": 2.784, "along c": 2.804}}, "structure": {"cell": {"a": 6.756, "c": 5.97}, "sites": [["Ir", "4a", 0, 0, 0], ["Ta", "4a", 0, 0, 0.4809], ["O", "8b", 0, 0.1978, 0.7387], ["O", "8b", 0, 0.2054, 0.2591]], "relaxed_in": "r²SCAN", "starting_structure": "a calculated one from the Alexandria database"}, "ground_state": {"method": "r²SCAN", "program": "dft", "energy_above_hull_meV_per_atom": 95, "magnetic_order": "none"}, "notes_on_the_results": {"notes": ["The electrons' response keeps r²SCAN's own gap, which is about 1.6 eV on its k-mesh, though a mesh can miss the band edges. The cell is clamped, as above its acoustic resonances, so the part that a piezoelectric strain adds is left out.", "The product n³r is largest for about the same light and field as r.", "The ratio of n³r to the clamped permittivity along the field is largest for about the same light and field as r."]}, "run_times": {"this_property": ["r²SCAN DFPT Raman tensors and χ⁽²⁾ with their ground state (12 atoms, 4×4×4 k-mesh, 5×5×5 k-mesh for the density and further k-points of its own for the field's response): 90 s on 16 vCPUs (AMD EPYC).", "r²SCAN DFPT Γ-point phonons, permittivity and Born charges with their ground state (12 atoms, 192 k-points, further k-points of its own for the field's response): 47 s on 16 vCPUs (AMD EPYC).", "Together these used 37 vCPU-minutes."]}}